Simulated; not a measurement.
{"formula": "BaGd2NiO5", "space_group": "Immm", "property": "orbital make-up of the electronic states", "method": {"name": "r²SCAN+U (U = 2.4 eV on Ni), with Löwdin's projections of the states", "program": "our DFT code", "known_error": "In our tests on eleven compounds of Cr to Ni, VASP's U, which acts on other orbitals than our DFT code's, gave the d states 1 to 9 points more of the valence edge, in one made the lowest empty state another band's, and moved the d states' centre up by up to 0.4 eV and the anion's p down by up to 0.6 in the five where those were compared, while another choice of orbitals often changes a share by 10 to 60% of itself."}, "notes": ["Our DFT code projects the states on free atoms' orbitals, made orthogonal by Löwdin's method, and our own script averages over energy, so counts and shares are approximate.", "A shell's centre is the mean energy of the middle 80% of its filled states, over all its element's atoms, and its marks are the means around their 10% and 90% points. Its count includes its share of the bonds, so a formally empty shell has one too.", "What a shell has below the lowest energy that is counted, as in the 2s bands of N, O and F, is left out, so its count can be short.", "r²SCAN puts Gd's filled 4f states about 3 eV too high, and its empty ones too low.", "Energies are from the valence-band top, and states are counted down to −12 eV, or −17 for Ba 5p. A shell may have gaps between its marks, so its centre is a mean and needn't be a level. Weight in a distant band can pull a mark far out, and the centre too.", "The U lowers the filled states of the shell that it acts on and raises the empty ones, so these figures depend on its size.", "The shares of the highest filled and the lowest empty state are means over any states that are degenerate with them. Those within 0.3 eV can differ, since a flatter band nearby can outweigh that state.", "The rest of the states lies in shells that aren't named, such as most elements' outer s, or in no orbital, as between the atoms. Most metals' empty p shells aren't projected on, so their neighbours' counts and shares take in part of that weight.", "The empty d shell of Ba is projected on for the shares, and not for the counts.", "The d shells of Ba and Gd are wide enough to take in part of the neighbours' states, so their weight in the filled states can be too high.", "These states are calculated without spin–orbit coupling, which would split Ba 5p and Gd 4f.", "The remaining notes are on the crystal's structure and ground state.", "In our tests on oxides, the gap in r²SCAN with a U missed measured ones by 0.5 eV on average, and was about as often too wide as too narrow.", "r²SCAN+U can choose the wrong magnetic order, or give one to a crystal that really has none."], "values": {"filled_shells": {"Ba 5p": {"electrons_per_atom": 5.9, "centre_eV": -11.86, "lower_mark_eV": -12.1, "upper_mark_eV": -11.2}, "Gd 5d": {"electrons_per_atom": 1.3, "centre_eV": -2.97, "lower_mark_eV": -4.6, "upper_mark_eV": -1.5}, "Gd 4f": {"electrons_per_atom": 7.1, "centre_eV": -2.85, "lower_mark_eV": -3.2, "upper_mark_eV": -2.2}, "Ni 3d": {"electrons_per_atom": 8.2, "centre_eV": -2.91, "lower_mark_eV": -5.1, "upper_mark_eV": -0.7}, "O 2p": {"electrons_per_atom": 5.0, "centre_eV": -2.38, "lower_mark_eV": -4.3, "upper_mark_eV": -0.9}}, "shares_within_0.3_eV_of_the_valence_band_top_percent": {"O 2p": 61, "Ni 3d": 31, "Gd 5d": 2, "Gd 4f": 2, "Ba 5d": 1, "the rest": 4}, "shares_within_0.3_eV_of_the_conduction_band_bottom_percent": {"Ba 5d": 50, "Gd 5d": 33, "O 2p": 8, "Gd 4f": 5, "the rest": 4}, "shares_of_the_highest_filled_state_percent": {"O 2p": 65, "Ni 3d": 27, "Gd 5d": 2, "Gd 4f": 1, "Ba 5d": 1, "the rest": 4}, "shares_of_the_lowest_empty_state_percent": {"Ba 5d": 56, "Gd 5d": 31, "O 2p": 5, "Gd 4f": 4, "the rest": 4}}, "structure": {"cell": {"a": 3.799, "b": 5.823, "c": 11.474}, "sites": [["Ba", "2a", 0, 0, 0], ["Gd", "4j", 0.5, 0, 0.2969], ["Ni", "2c", 0.5, 0.5, 0], ["O", "2d", 0.5, 0, 0.5], ["O", "8l", 0, 0.2408, 0.3527]], "relaxed_in": "r²SCAN+U (U = 2.4 eV on Ni)", "starting_structure": "a measured one from the Crystallography Open Database"}, "ground_state": {"method": "r²SCAN+U", "program": "our DFT code", "energy_above_hull_meV_per_atom": 0, "magnetic_order": "antiferromagnetic"}, "notes_on_the_results": {"notes": ["The highest energy at which Ba 5p holds most of the states is −11.45 eV, and the next band begins 5.15 eV above that."]}, "run_times": {"this_property": ["Our DFT code, r²SCAN+U single point with density of states, 2 runs (18 atoms, 100 k-points, 968-point k-mesh for the density of states, spin-polarised): 71 to 75 s each on 16 vCPUs (AMD EPYC).", "Of these, the runs added for the analysis of the shells (methods run: r²SCAN+U) used 19 vCPU-minutes.", "Of these, the runs added for the analysis of the band edges (methods run: r²SCAN+U) used 20 vCPU-minutes.", "A calculation may also rest on runs that weren't added for it."]}}